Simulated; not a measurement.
{"formula": "Ba2YScTe5", "space_group": "Cmc2_1", "property": "orbital make-up of the electronic states", "method": {"name": "r²SCAN+rVV10, with Löwdin's projections of the states", "program": "our DFT code", "known_error": "In our tests on 61 crystals, our DFT code and VASP agreed within 0.05 eV on a centre and 1 point on a share nine times in ten, but another choice of orbitals often changes a share by 10 to 60% of itself, and typically moves a centre by 0.1 eV, or by 0.3 for an early metal's d and 0.7 for a metal's p."}, "notes": ["Our DFT code projects the states on free atoms' orbitals, made orthogonal by Löwdin's method, and our own script averages over energy, so counts and shares are approximate.", "A shell's centre is the mean energy of the middle 80% of its filled states, over all its element's atoms, and its marks are the means around their 10% and 90% points. Its count includes its share of the bonds, so a formally empty shell has one too.", "Energies are from the valence-band top, and states are counted down to −17 eV. A shell may have gaps between its marks, so its centre is a mean and needn't be a level. Weight in a distant band can pull a mark far out, and the centre too.", "The shares of the highest filled and the lowest empty state are means over any states that are degenerate with them. Those within 0.3 eV can differ, since a flatter band nearby can outweigh that state.", "The rest of the states lies in shells that aren't named, such as most elements' outer s, or in no orbital, as between the atoms. Most metals' empty p shells aren't projected on, so their neighbours' counts and shares take in part of that weight.", "The empty d shell of Ba is projected on for the shares, and not for the counts.", "The d shells of Ba, Y and Sc are wide enough to take in part of the neighbours' states, so their weight in the filled states can be too high.", "These states are calculated without spin–orbit coupling, which would split Ba 5p and Te 5p.", "The remaining notes are on the crystal's structure and ground state.", "The gap in r²SCAN+rVV10 is typically 20 to 30% too narrow, by our tests.", "With spin–orbit coupling a gap in r²SCAN+rVV10 is usually too narrow, so it needn't be nearer the real one than the gap without."], "structure": {"cell": {"a": 4.62, "b": 19.038, "c": 14.578}, "sites": [["Ba", "4a", 0, 0.1072, 0], ["Ba", "4a", 0, 0.1426, 0.379], ["Y", "4a", 0, 0.2112, 0.6706], ["Sc", "4a", 0, 0.472, 0.2385], ["Te", "4a", 0, 0.0517, 0.6336], ["Te", "4a", 0, 0.283, 0.031], ["Te", "4a", 0, 0.3226, 0.3101], ["Te", "4a", 0, 0.3726, 0.6889], ["Te", "4a", 0, 0.488, 0.9198]], "relaxed_in": "r²SCAN+rVV10", "starting_structure": "a calculated one from the Alexandria database"}, "values": {"filled_shells": {"Ba 5p": {"electrons_per_atom": 6.0, "centre_eV": -13.09, "lower_mark_eV": -13.2, "upper_mark_eV": -12.6}, "Y 4d": {"electrons_per_atom": 1.8, "centre_eV": null, "lower_mark_eV": null, "upper_mark_eV": -1.0}, "Sc 3d": {"electrons_per_atom": 1.6, "centre_eV": -1.89, "lower_mark_eV": null, "upper_mark_eV": -0.7}, "Te 5s": {"electrons_per_atom": 1.8, "centre_eV": -10.24, "lower_mark_eV": -10.9, "upper_mark_eV": -9.6}, "Te 5p": {"electrons_per_atom": 5.0, "centre_eV": -1.86, "lower_mark_eV": -3.2, "upper_mark_eV": -0.7}}, "shares_within_0.3_eV_of_the_valence_band_top_percent": {"Te 5p": 87, "Ba 5d": 5, "Sc 3d": 4, "Y 4d": 2, "the rest": 2}, "shares_within_0.3_eV_of_the_conduction_band_bottom_percent": {"Y 4d": 41, "Ba 5d": 34, "Sc 3d": 11, "Te 5p": 5, "Te 5s": 1, "the rest": 8}, "shares_of_the_highest_filled_state_percent": {"Te 5p": 91, "Ba 5d": 4, "Sc 3d": 2, "the rest": 2}, "shares_of_the_lowest_empty_state_percent": {"Ba 5d": 43, "Y 4d": 40, "Sc 3d": 7, "Te 5p": 2, "Te 5s": 1, "the rest": 7}}, "ground_state": {"method": "r²SCAN+rVV10", "program": "our DFT code", "energy_above_hull_meV_per_atom": 44, "magnetic_order": "none"}, "notes_on_the_results": {"notes": ["Part of Y 4d lies far down, among the s bands, which pull its lower mark down to −8.8 eV, and can pull its centre too, which comes out at −2.57 eV, so neither is given as a value.", "Part of Sc 3d lies far down, among the s bands, which pull its lower mark down to −6.1 eV, so that isn't given as a value.", "The highest energy at which Ba 5p holds most of the states is −12.91 eV, and the next band begins 1.75 eV above that."]}, "run_times": {"this_property": ["Our DFT code, r²SCAN+rVV10 single point with density of states, 2 runs (18 atoms, 108 k-points, 676-point k-mesh for the density of states): 4.4 to 4.6 min each on 16 vCPUs (AMD EPYC).", "Of these, the runs added for the analysis of the shells (methods run: r²SCAN+rVV10) used 74 vCPU-minutes.", "Of these, the runs added for the analysis of the band edges (methods run: r²SCAN+rVV10) used 70 vCPU-minutes.", "A calculation may also rest on runs that weren't added for it."]}}